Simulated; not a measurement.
{"formula": "BiRhSbO6", "space_group": "P-31c", "property": "phonon spectrum", "method": {"name": "harmonic phonons by finite displacements in r²SCAN", "program": "Our DFT code for the forces and phonopy 4.13 for the interpolation, with our own scripts for the force constants and sums", "known_error": "In our tests of r²SCAN, 11 of 136 crystals with a measured structure had an imaginary mode, and in 7 crystals whose lowest mode was at 20i to 73i cm⁻¹, VASP's lay within 9 cm⁻¹ of it."}, "notes": ["The force constants are from frozen waves at 4 distinct wavevectors, on a superlattice that is at least 10 Å across.", "The electrons are smeared by 0.15 eV, which weakens any anomaly that comes from the Fermi surface.", "The zone's boundary is listed only where a wave doubles the cell.", "The k-points can move a metal's low modes far: in our tests a denser mesh raised one by half in one metal, and made a large imaginary one real in another.", "The spectrum is that of this magnetic state, and weak moments that the real metal lacks could hide an instability.", "A negative frequency is an imaginary one.", "The vibrations are calculated without spin–orbit coupling, which can shift them with such heavy atoms.", "The remaining notes are on the crystal's structure and ground state.", "Without a U, r²SCAN can turn an insulating oxide or halide with moments into a metal.", "The magnetic orders were compared without spin–orbit coupling, which is strong on Rh, and can change which is lowest.", "r²SCAN can give a metal moments that are too large, or that the real one lacks, and can choose the wrong order."], "caution": "Some of these results are doubtful; see the notes after them.", "values": {"has_imaginary_modes": true, "most_imaginary_frequency_cm-1": -33, "most_imaginary_at": "M", "highest_frequency_cm-1": 644, "optical_frequencies_at_gamma_cm-1": [67, 67, 92, 92, 93, 94, 94, 106, 114, 170, 174, 174, 174, 199, 217, 217, 263, 264, 264, 276, 284, 284, 298, 298, 315, 315, 323, 351, 351, 417, 417, 477, 477, 503, 503, 504, 520, 523, 523, 523, 540, 544, 544, 576, 592, 592, 615, 626, 630, 630, 638], "frequencies_at_zone_boundary_cm-1": {"M": [-33, 32, 59, 75, 79, 81, 87, 89, 97, 121, 124, 129, 157, 159, 166, 194, 201, 201, 212, 214, 222, 249, 250, 271, 274, 281, 307, 318, 321, 329, 370, 409, 445, 463, 476, 484, 491, 491, 495, 504, 518, 519, 531, 534, 549, 560, 579, 580, 590, 595, 622, 632, 639, 639], "A": [49, 49, 49, 49, 64, 64, 100, 100, 100, 100, 113, 113, 174, 174, 196, 196, 196, 196, 219, 219, 275, 275, 275, 275, 310, 310, 310, 310, 310, 310, 389, 389, 389, 389, 493, 493, 493, 493, 510, 510, 525, 525, 525, 525, 530, 530, 600, 600, 617, 617, 617, 617, 632, 632], "L": [51, 51, 74, 74, 78, 78, 87, 87, 110, 110, 124, 124, 159, 159, 175, 175, 200, 200, 214, 214, 246, 246, 260, 260, 272, 272, 311, 311, 325, 325, 386, 386, 453, 453, 487, 487, 493, 493, 504, 504, 515, 515, 540, 540, 541, 541, 559, 559, 615, 615, 628, 628, 633, 633]}, "dispersion_cm-1": {"(ζ, 0, 0)": {"ζ = 0": [0, 0, 0, 67, 67, 92, 92, 93, 94, 94, 106, 114, 170, 174, 174, 174, 199, 217, 217, 263, 264, 264, 276, 284, 284, 298, 298, 315, 315, 323, 351, 351, 417, 417, 477, 477, 503, 503, 504, 520, 523, 523, 523, 540, 544, 544, 576, 592, 592, 615, 626, 630, 630, 638], "ζ = 1/4*": [44, 50, 58, 64, 76, 84, 92, 93, 103, 113, 114, 128, 131, 161, 176, 180, 199, 207, 210, 234, 251, 261, 267, 277, 281, 283, 305, 313, 323, 326, 385, 388, 401, 435, 487, 491, 493, 495, 502, 508, 517, 520, 526, 539, 544, 544, 568, 586, 603, 619, 623, 628, 632, 639], "ζ = 1/2": [-33, 32, 59, 75, 79, 81, 87, 89, 97, 121, 124, 129, 157, 159, 166, 194, 201, 201, 212, 214, 222, 249, 250, 271, 274, 281, 307, 318, 321, 329, 370, 409, 445, 463, 476, 484, 491, 491, 495, 504, 518, 519, 531, 534, 549, 560, 579, 580, 590, 595, 622, 632, 639, 639]}, "(ζ, ζ, 0)": {"ζ = 0": [0, 0, 0, 67, 67, 92, 92, 93, 94, 94, 106, 114, 170, 174, 174, 174, 199, 217, 217, 263, 264, 264, 276, 284, 284, 298, 298, 315, 315, 323, 351, 351, 417, 417, 477, 477, 503, 503, 504, 520, 523, 523, 523, 540, 544, 544, 576, 592, 592, 615, 626, 630, 630, 638], "ζ = 1/3*": [-44, 70, 70, 76, 76, 86, 100, 102, 102, 111, 129, 129, 166, 166, 183, 185, 185, 194, 232, 232, 241, 242, 242, 264, 264, 287, 287, 288, 312, 325, 379, 406, 469, 469, 482, 482, 497, 497, 499, 507, 511, 511, 523, 543, 543, 550, 556, 556, 612, 612, 628, 634, 634, 636], "ζ = 1/2": [-33, 32, 59, 75, 79, 81, 87, 89, 97, 121, 124, 129, 157, 159, 166, 194, 201, 201, 212, 214, 222, 249, 250, 271, 274, 281, 307, 318, 321, 329, 370, 409, 445, 463, 476, 484, 491, 491, 495, 504, 518, 519, 531, 534, 549, 560, 579, 580, 590, 595, 622, 632, 639, 639]}, "(0, 0, ζ)": {"ζ = 0": [0, 0, 0, 67, 67, 92, 92, 93, 94, 94, 106, 114, 170, 174, 174, 174, 199, 217, 217, 263, 264, 264, 276, 284, 284, 298, 298, 315, 315, 323, 351, 351, 417, 417, 477, 477, 503, 503, 504, 520, 523, 523, 523, 540, 544, 544, 576, 592, 592, 615, 626, 630, 630, 638], "ζ = 1/4*": [26, 26, 35, 65, 65, 85, 91, 91, 101, 101, 109, 115, 172, 175, 180, 180, 203, 211, 211, 242, 268, 268, 281, 281, 294, 302, 302, 314, 314, 320, 363, 363, 410, 410, 481, 481, 501, 501, 506, 518, 523, 523, 523, 534, 534, 537, 584, 602, 602, 611, 627, 627, 628, 637], "ζ = 1/2": [49, 49, 49, 49, 64, 64, 100, 100, 100, 100, 113, 113, 174, 174, 196, 196, 196, 196, 219, 219, 275, 275, 275, 275, 310, 310, 310, 310, 310, 310, 389, 389, 389, 389, 493, 493, 493, 493, 510, 510, 525, 525, 525, 525, 530, 530, 600, 600, 617, 617, 617, 617, 632, 632]}}, "density_of_states": {"bin_width_cm-1": 40, "percent_of_modes": [1, 9, 10, 5, 7, 6, 9, 6, 3, 3, 2, 2, 14, 9, 4, 10, 1], "percent_imaginary": 0.4}, "mean_frequency_cm-1": null, "zero_point_energy_meV_per_atom": null, "vibrational_entropy_J_per_K_mol_atoms": null, "isochoric_heat_capacity_J_per_K_mol_atoms": null}, "structure": {"cell": {"a": 5.246, "c": 9.858}, "sites": [["Bi", "2b", 0, 0, 0], ["Rh", "2c", "1/3", "2/3", 0.25], ["Sb", "2d", "2/3", "1/3", 0.25], ["O", "12i", 0.0007, 0.366, 0.1395]], "relaxed_in": "r²SCAN", "starting_structure": "a calculated one from the Alexandria database"}, "ground_state": {"method": "r²SCAN", "program": "our DFT code", "energy_above_hull_meV_per_atom": 70, "magnetic_order": "ferromagnetic"}, "notes_on_the_results": {"notes": ["The imaginary modes weren't calculated again with more k-points, although too few can make one where the bands are steep.", "There are imaginary modes at 1 of the 4 wavevectors that were calculated. The lowest calculated mode is 33i cm⁻¹ at M. It has 88% of its kinetic energy on Bi. Bi moves furthest. So in r²SCAN the crystal would distort at 0 K, but that functional can invent such a mode in a magnetic metal. In our test it gave a stable ferromagnet (hcp Co) a mode of about 250i cm⁻¹ in two codes, where PBEsol has a real one at 266 cm⁻¹. The interpolation between the waves goes down to 45i cm⁻¹, which may be its own error.", "The sums over the modes don't count as values, since they need every mode to be real. With every imaginary mode, which is 0.4% of all, taken as a real one of the same size, the sums over the zone give a mean frequency of 335 cm⁻¹, a zero-point energy of 62.3 meV per atom, and at 298 K an entropy of 22.0 and a heat capacity of 19.5 J/(K·mol of atoms). The lowest gap in the spectrum runs from 334 to 351 cm⁻¹.", "It's calculated as a metal, without LO–TO splitting, so if the real crystal has a gap, the top of each band of modes may be too low.", "The forces are those of its calculated ferromagnetic order at 0 K.", "The dispersion's lines are in the reciprocal axes of the conventional cell, and run from Γ up to the wave that doubles the primitive cell. A point with * is interpolated, which is least sure for the lowest branches, and can make a real mode imaginary. A mode with * that lies below the lowest calculated one may be the interpolation's own error. Here the interpolation may well make the lowest modes too soft."]}, "run_times": {"this_property": ["Our DFT code, r²SCAN single point, 48 runs (spin-polarised): from 19 s (18 atoms, 192 k-points) to 2.2 min (36 atoms, 96 k-points) on 16 vCPUs (AMD EPYC), summing to 73 min.", "phonopy, phonon spectrum and thermal properties from given force constants (18 atoms): 2 s on 4 vCPUs (AMD EPYC).", "phonopy, phonon density of states from given force constants (18 atoms): 2 s on 4 vCPUs (AMD EPYC).", "phonopy, phonon dispersion from given force constants (18 atoms): 2 s on 4 vCPUs (AMD EPYC).", "Together these used 19 vCPU-hours."]}}